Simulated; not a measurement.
{"formula": "AuSc6Se5", "space_group": "C2/m", "property": "optical response and colour of a metal", "method": {"name": "r²SCAN", "program": "dft", "known_error": "In our tests on 21 metals, its reflectance near 633 nm missed the measured one by 4 percentage points in the median, but by 19 to 28 in copper, TiN and AuAl₂, and in an earlier test by 38 in VN."}, "notes": ["The spectrum is that of independent particles, without local fields or spin–orbit coupling. The free electrons' damping isn't calculated, but taken as 0.1 eV. The transitions between bands are smeared by 0.1 eV, and their lifetimes, which would smooth peaks and dips, are left out.", "A reflectance is a flat surface's at normal incidence, and the colour is that of its mirror reflection in daylight. They and ε are means over polarisations. The film is free-standing and has that mean ε, and the sunlight is AM1.5G. The sphere is far smaller than the wavelength, and a value for a range is a mean over photon energy.", "The lowest plasmon is taken as the first energy at which ε₁ rises through zero with an ε₂ under 2, or under 5 if that zero is sharp. The strongest peak of energy loss can lie far higher."], "structure": {"cell": {"a": 6.734, "b": 11.65, "c": 6.723, "beta": 109.38}, "sites": [["Au", "2a", 0, 0, 0], ["Sc", "4i", 0.2447, 0, 0.7544], ["Sc", "8j", 0.2444, 0.1637, 0.2439], ["Se", "2d", 0, 0.5, 0.5], ["Se", "4g", 0, 0.3343, 0], ["Se", "4h", 0, 0.1704, 0.5]], "relaxed_in": "r²SCAN", "starting_structure": "a calculated one from the Alexandria database"}, "values": {"unscreened_plasma_energy_of_free_electrons_eV": 2.34, "least_unscreened_plasma_energy_over_polarisations_eV": 2.22, "polarisation_of_plasmon_and_onset": "in the direction in which the crystal conducts best", "lowest_plasmon_eV": 2.93, "interband_onset_eV": null, "width_of_clear_window_above_plasmon_eV": 0.0, "reflectance_percent": {"450 nm": 34, "550 nm": 41, "633 nm": 50, "650 nm": 52}, "permittivity_at_633_nm": {"ε1": -3.4, "ε2": 8.5}, "interband_ε2": {"0.5 eV": 41, "0.75 eV": 37, "1 eV": 30, "1.25 eV": 26, "1.5 eV": 18, "2 eV": 8.1, "3 eV": 2.6, "5 eV": 8.2}, "plasmonic_quality_−ε1/ε2_at_633_nm": 0.4, "colour_CIELAB": {"L*": 71, "a*": 2, "b*": 11, "C*": 12}, "sunlight_absorbed_by_an_opaque_piece_percent": 50, "daylight_through_a_10_nm_film_percent": 49, "width_of_hyperbolic_range_eV": 0.0, "absorption_of_a_small_sphere_in_water_um2_per_um3": {"400 to 700 nm": 33, "700 to 1350 nm": 7.2}, "mean_interband_ε2_from_800_to_2500_nm": 30}, "ground_state": {"method": "r²SCAN", "program": "dft", "energy_above_hull_meV_per_atom": 11, "magnetic_order": "none"}, "notes_on_the_results": {"notes": ["The free electrons' plasma energy is 2.34 eV (2.5 at 5° from a, 2.3 nearly perpendicular to the ab plane and 2.2 along b). The plasmon is given for light polarised in the direction in which the crystal conducts best. That polarisation's ε₁ first rises through zero at 0.35 eV, but with an ε₂ of 47 that is too damped to count as a plasmon. The lowest zero that is sharp, or has little loss, is the plasmon at 2.93 eV.", "Up to 8 eV, the mean ε₂ of the transitions between bands has local peaks of 42 at 0.6 eV and 9.3 at 4.7 eV. For light polarised in the direction in which the crystal conducts best, the ε₂ of the transitions between bands is already over 1 at 0.3 eV, the lowest energy that is looked at, so no onset is given. It is over 1 at the plasmon, so no clear window, in which it would stay under 1, opens there.", "At 633 nm, depending on the polarisation, the reflectance runs from 49 to 52%, a contrast of 3 points.", "Between 0.5 and 5 eV, a small sphere of it in water absorbs with its most prominent peak at 2.83 eV, where its cross-section for each volume is 49 μm² per μm³ and ε is −0.93 + 3.7i for the polarisation that absorbs most. The sphere's plasmon needs ε₁ near −3.5 and a small ε₂.", "From 6.46 eV to 7.68 eV, ε₁ is negative for one polarisation and positive for another, and that is the widest of several such stretches. But to count as hyperbolic it has to be larger in size than ε₂ in both, and no such range is 0.05 eV wide. Within that stretch it comes nearest at 6.76 eV, where ε is −0.41 + 6.7i along b and 0.23 + 6.6i at 3° from c."]}, "run_times": {"this_property": ["r²SCAN single point with independent-particle optics (12 atoms, 294 k-points, 186 bands, k·p interpolation between the k-points): 85 s on 16 vCPUs (Intel Xeon)."]}}